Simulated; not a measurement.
{"formula": "Pd3GaO6", "space_group": "Cmmm", "property": "plasma frequency and Fermi velocity", "method": {"name": "r²SCAN", "program": "The DFT code and BoltzTraP2 26.3.1", "known_error": "In our tests on 28 metals, its plasma frequencies missed the measured ones by 13% in the median and were mostly too high, most of all in the magnets Fe and FeSn, at 1.7 and 2.6 times the measured."}, "notes": ["BoltzTraP2 interpolated the bands from 1085 irreducible k-points. The sums over the Fermi surface are at 300 K, without spin–orbit coupling. The plasma frequency is Drude's, unscreened. All electrons are taken to have one mean free path λ, which isn't calculated. Correlations that make electrons heavier are left out.", "These are the figures of the magnetic order that is given, and can change much with that order.", "The remaining notes are on the crystal's structure and ground state.", "Without a U, r²SCAN can turn an insulating oxide or halide with moments into a metal.", "r²SCAN can give a metal moments that are too large, or that the real one lacks, and can choose the wrong order."], "values": {"plasma_frequency_eV": 1.59, "rms_fermi_velocity_1e5_m_per_s": 1.78, "resistivity_times_mean_free_path_1e-16_ohm_m2": 39.6, "lowest_plasma_frequency_eV": 0.82, "highest_plasma_frequency_eV": 2.39, "resistivity_times_mean_free_path_along_best_axis_1e-16_ohm_m2": 19.7, "resistivity_times_mean_free_path_along_worst_axis_1e-16_ohm_m2": 137}, "structure": {"cell": {"a": 7.238, "b": 9.895, "c": 3.088}, "sites": [["Pd", "2a", 0, 0, 0], ["Pd", "4f", 0.25, 0.25, 0.5], ["Ga", "2b", 0.5, 0, 0], ["O", "4j", 0, 0.3677, 0.5], ["O", "8p", 0.2093, 0.1246, 0]], "relaxed_in": "r²SCAN", "starting_structure": "a calculated one from the Alexandria database"}, "ground_state": {"method": "r²SCAN", "program": "dft", "energy_above_hull_meV_per_atom": 77, "magnetic_order": "antiferromagnetic"}, "notes_on_the_results": {"notes": ["The plasma frequency is 2.39 eV along a, 1.11 along c and 0.82 along b, with a root mean square of 1.59. On their own k-mesh, these sums have 0.34 states per eV and atom at the Fermi level.", "The resistivity times λ is 19.7 × 10⁻¹⁶ Ω m² along a, 56.9 along c and 137 along b, with a harmonic mean of 39.6."]}, "run_times": {"this_property": ["r²SCAN single point with band energies, 9 runs (20 atoms, 384 k-points, spin-polarised): from 34 s (bands at 72 k-points) to 64 s (bands at 320 k-points) on 16 vCPUs (AMD EPYC), summing to 7.7 min.", "BoltzTraP2, band interpolation and Boltzmann transport, 4 runs (20 atoms, 12 bands): from 3 s (72 irreducible k-points) to 9 s (1,085 irreducible k-points) on 4 vCPUs (AMD EPYC), summing to 20 s.", "Together these used 2.1 vCPU-hours."]}}